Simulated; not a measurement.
{"formula": "MgIn9Bi2", "space_group": "P4/mmm", "property": "optical response and colour of a metal", "method": {"name": "r²SCAN", "program": "dft", "known_error": "In our tests on 21 metals, its reflectance near 633 nm missed the measured one by 4 percentage points in the median, but by 19 to 28 in copper, TiN and AuAl₂, and in an earlier test by 38 in VN."}, "notes": ["The spectrum is that of independent particles, without local fields or spin–orbit coupling. The free electrons' damping isn't calculated, but taken as 0.1 eV. The transitions between bands are smeared by 0.1 eV, and their lifetimes, which would smooth peaks and dips, are left out.", "A reflectance is a flat surface's at normal incidence, and the colour is that of its mirror reflection in daylight. They and ε are means over polarisations. The film is free-standing and has that mean ε, and the sunlight is AM1.5G. The sphere is far smaller than the wavelength, and a value for a range is a mean over photon energy.", "The lowest plasmon is taken as the first energy at which ε₁ rises through zero with an ε₂ under 2, or under 5 if that zero is sharp. The strongest peak of energy loss can lie far higher. Over 8 eV ε₁ often grazes zero, so the plasmon can be many eV wide, and another zero could have counted. Its energy hasn't been tested against measurement."], "values": {"unscreened_plasma_energy_of_free_electrons_eV": 6.54, "least_unscreened_plasma_energy_over_polarisations_eV": 5.71, "polarisation_of_plasmon_and_onset": "across c", "lowest_plasmon_eV": 11.2, "interband_onset_eV": null, "reflectance_percent": {"450 nm": 84, "550 nm": 84, "633 nm": 85, "650 nm": 84}, "permittivity_at_633_nm": {"ε1": -36, "ε2": 23}, "interband_ε2": {"0.5 eV": 194, "0.75 eV": 133, "1 eV": 80, "1.25 eV": 54, "1.5 eV": 37, "2 eV": 21, "3 eV": 7.3, "5 eV": 1.5}, "plasmonic_quality_−ε1/ε2_at_633_nm": 1.6, "colour_CIELAB": {"L*": 94, "a*": 0, "b*": 0, "C*": 0}, "sunlight_absorbed_by_an_opaque_piece_percent": 15, "daylight_through_a_10_nm_film_percent": 13, "width_of_hyperbolic_range_eV": 0.0, "absorption_of_a_small_sphere_in_water_um2_per_um3": {"400 to 700 nm": 5.7, "700 to 1350 nm": 1.4}, "mean_interband_ε2_from_800_to_2500_nm": 92}, "structure": {"cell": {"a": 4.548, "c": 15.736}, "sites": [["Mg", "1a", 0, 0, 0], ["In", "1c", 0.5, 0.5, 0], ["In", "2e", 0, 0.5, 0.5], ["In", "2h", 0.5, 0.5, 0.3431], ["In", "4i", 0, 0.5, 0.1512], ["Bi", "2g", 0, 0, 0.3119]], "relaxed_in": "r²SCAN", "starting_structure": "a calculated one from the Alexandria database"}, "ground_state": {"method": "r²SCAN", "program": "dft", "energy_above_hull_meV_per_atom": 96, "magnetic_order": "none"}, "notes_on_the_results": {"notes": ["The free electrons' plasma energy is 6.54 eV (6.9 across c and 5.7 along c). The plasmon is given for light polarised across c, where the crystal conducts best. With the transitions between bands, the lowest plasmon lies at 11.20 eV, where that polarisation's ε₁ rises through zero and ε₂, with the free electrons' part, is 0.18.", "For light polarised across c, the ε₂ of the transitions between bands is already over 1 at 0.3 eV, the lowest energy that is looked at, so no onset is given. A clear window, in which it stays under 1 just above the plasmon, is looked for only where the plasmon lies under 5 eV.", "The absorption of a small sphere of it in water has no strong, clear peak between 0.5 and 5 eV, but rises to 87 μm² per μm³ by 5 eV. The sphere's plasmon needs ε₁ near −3.5 and a small ε₂."]}, "run_times": {"this_property": ["r²SCAN single point with independent-particle optics (12 atoms, 196 k-points, 98-point k-mesh for the optics, 172 bands, k·p interpolation between the k-points): 2.4 min on 4 vCPUs (AMD EPYC)."]}}